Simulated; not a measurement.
{"formula": "Co3Pa(BO3)4", "space_group": "C2", "property": "orbital make-up of the electronic states", "method": {"name": "r²SCAN+U (U = 2.3 eV on Co), with Löwdin's projections of the states", "program": "our DFT code", "known_error": "In our tests on eleven compounds of Cr to Ni, VASP's U, which acts on other orbitals than our DFT code's, gave the d states 1 to 9 points more of the valence edge, in one made the lowest empty state another band's, and moved the d states' centre up by up to 0.4 eV and the anion's p down by up to 0.6 in the five where those were compared, while another choice of orbitals often changes a share by 10 to 60% of itself."}, "notes": ["Our DFT code projects the states on free atoms' orbitals, made orthogonal by Löwdin's method, and our own script averages over energy, so counts and shares are approximate.", "A shell's centre is the mean energy of the middle 80% of its filled states, over all its element's atoms, and its marks are the means around their 10% and 90% points. Its count includes its share of the bonds, so a formally empty shell has one too.", "What a shell has below the lowest energy that is counted, as in the 2s bands of N, O and F, is left out, so its count can be short.", "Energies are from the valence-band top, and states are counted down to −12 eV. A shell may have gaps between its marks, so its centre is a mean and needn't be a level. Weight in a distant band can pull a mark far out, and the centre too.", "The U lowers the filled states of the shell that it acts on and raises the empty ones, so these figures depend on its size.", "In reality the 5f states of Pa are much changed by spin–orbit coupling and by correlation, which are left out, so their figures are only a rough guide.", "The shares of the highest filled and the lowest empty state are means over any states that are degenerate with them. Those within 0.3 eV can differ, since a flatter band nearby can outweigh that state.", "The rest of the states lies in shells that aren't named, such as most elements' outer s, or in no orbital, as between the atoms. Most metals' empty p shells aren't projected on, so their neighbours' counts and shares take in part of that weight.", "The d shell of Pa is wide enough to take in part of the neighbours' states, so its weight in the filled states can be too high.", "The remaining notes are on the crystal's structure and ground state.", "Few compounds of Pa have been made, so a missing competing phase is likelier than usual.", "In our tests on oxides, the gap in r²SCAN with a U missed measured ones by 0.5 eV on average, and was about as often too wide as too narrow.", "r²SCAN+U can choose the wrong magnetic order, or give one to a crystal that really has none.", "With a U, an order of the d orbitals can distort a crystal far more than it really does."], "caution": "The crystal's structure or ground state is in some doubt; see the notes after the results.", "structure": {"cell": {"a": 7.899, "b": 9.293, "c": 6.025, "beta": 114.28}, "sites": [["Co", "2a", 0, 0, 0], ["Co", "4c", 0.2144, 0.3328, 0.5309], ["Pa", "2a", 0, 0.5973, 0], ["B", "2b", 0, 0.0534, 0.5], ["B", "2b", 0, 0.6042, 0.5], ["B", "4c", 0.2249, 0.2868, 0.0524], ["O", "2b", 0, 0.1985, 0.5], ["O", "2b", 0, 0.4619, 0.5], ["O", "4c", 0.06, 0.9795, 0.3448], ["O", "4c", 0.0847, 0.6752, 0.3718], ["O", "4c", 0.1658, 0.3893, 0.1685], ["O", "4c", 0.1755, 0.8256, 0.0783], ["O", "4c", 0.216, 0.1386, 0.0657]], "relaxed_in": "r²SCAN+U (U = 2.3 eV on Co)", "starting_structure": "a calculated one from the Alexandria database"}, "values": {"filled_shells": {"Co 3d": {"electrons_per_atom": 7.0, "centre_eV": -3.27, "lower_mark_eV": -7.0, "upper_mark_eV": -0.4}, "Pa 6d": {"electrons_per_atom": 1.5, "centre_eV": -5.13, "lower_mark_eV": -7.6, "upper_mark_eV": -2.4}, "Pa 5f": {"electrons_per_atom": 1.4, "centre_eV": -3.36, "lower_mark_eV": -6.5, "upper_mark_eV": -1.2}, "B 2p": {"electrons_per_atom": 1.0, "centre_eV": -5.53, "lower_mark_eV": -7.1, "upper_mark_eV": -2.9}, "O 2p": {"electrons_per_atom": 4.9, "centre_eV": -3.96, "lower_mark_eV": -7.2, "upper_mark_eV": -1.3}}, "shares_within_0.3_eV_of_the_valence_band_top_percent": {"Co 3d": 60, "O 2p": 37, "Pa 5f": 1, "B 2p": 1, "the rest": 2}, "shares_within_0.3_eV_of_the_conduction_band_bottom_percent": {"Co 3d": 83, "O 2p": 13, "Pa 5f": 2, "B 2p": 1, "the rest": 1}, "shares_of_the_highest_filled_state_percent": {"O 2p": 56, "Co 3d": 40, "B 2p": 1, "the rest": 2}, "shares_of_the_lowest_empty_state_percent": {"Co 3d": 83, "O 2p": 14, "Pa 5f": 2, "the rest": 1}}, "ground_state": {"method": "r²SCAN+U", "program": "our DFT code", "energy_above_hull_meV_per_atom": 117, "magnetic_order": "antiferromagnetic", "kind_of_order_is_decided_in_this_method": false}, "notes_on_the_results": {"notes": ["The remaining notes are on the crystal's structure and ground state.", "The crystal's relaxation began in space group R32 with 20 atoms in the primitive cell, and didn't keep that symmetry.", "The electrons with a U may settle in several states, and this is the lowest that a search found in this cell."]}, "run_times": {"this_property": ["Our DFT code, r²SCAN+U single point with density of states (40 atoms, 75 k-points, 500-point k-mesh for the density of states, spin-polarised): 13 min on 16 vCPUs (Intel Xeon)."]}}